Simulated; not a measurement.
{"formula": "Hf6RuBi2", "space_group": "P-62m", "property": "electric field gradients and quadrupole couplings", "method": {"name": "r²SCAN", "program": "dft", "known_error": "In our tests on 74 crystals, 83 quadrupole couplings of various elements lay typically 10% from the measured ones, and within 25% four times in five, though small ones can be far off."}, "notes": ["The gradients are for atoms at rest. Vzz is the tensor's principal value of largest size. A coupling is the size of eQVzz/h, for the isotope's tabulated quadrupole moment Q (Stone, IAEA, INDC(NDS)-0833, 2021, and for Bi arXiv:2503.19488). A site's number counts its element's sites in the structure's order. The gradients are calculated with harder PAW data than usual, which can change the gradients at elements other than Bi by about a tenth.", "Spin–orbit coupling is left out, which can move the gradients at and beside Hf and Bi. In our tests it moved some heavy elements' by next to nothing, and Bi's in Bi₂Se₃ by over half."], "caution": "Some of these results are doubtful; see the notes after them.", "values": {"sites": {"Hf1": {"Vzz_1e21_V_per_m2": 17.1, "asymmetry": 0.69, "isotope": "177Hf", "quadrupole_coupling_size_MHz": 1397, "highest_NQR_line_MHz": 284}, "Hf2": {"Vzz_1e21_V_per_m2": -14.5, "asymmetry": 0.17, "isotope": "177Hf", "quadrupole_coupling_size_MHz": 1182, "highest_NQR_line_MHz": 252}, "Ru": {"Vzz_1e21_V_per_m2": 18.5, "asymmetry": 0.0, "isotope": "101Ru", "quadrupole_coupling_size_MHz": 206, "highest_NQR_line_MHz": 61.7}, "Bi": {"Vzz_1e21_V_per_m2": -5.94, "asymmetry": 0.0, "Vzz_axis": "along c", "isotope": "209Bi", "quadrupole_coupling_size_MHz": 60.6, "highest_NQR_line_MHz": 10.1}}}, "structure": {"cell": {"a": 7.907, "c": 3.627}, "sites": [["Hf", "3f", 0.3906, 0, 0], ["Hf", "3g", 0.7564, 0, 0.5], ["Ru", "1a", 0, 0, 0], ["Bi", "2d", "1/3", "2/3", 0.5]], "relaxed_in": "r²SCAN", "starting_structure": "a calculated one from the Alexandria database"}, "ground_state": {"method": "r²SCAN", "program": "dft", "energy_above_hull_meV_per_atom": 22, "magnetic_order": "none"}, "notes_on_the_results": {"notes": ["By Löwdin's projections, Bi's p orbital along the axis of Vzz holds 1.21 electrons, and the two across it 1.23 each on average. These counts move charge from anions to cations, so they compare only between sites with like neighbours, and to about 0.03 electron. In our tests an imbalance of under 0.2 electron followed the gradient poorly.", "At Hf1, Hf2 and Ru, a coarser mesh of k-points may change the gradient by up to a quarter, or by 0.04 × 10²¹ V/m² where it is small."]}, "run_times": {"this_property": ["r²SCAN single point with electric field gradients (9 atoms, 2,783 k-points, 800 eV cutoff): 2.7 min on 16 vCPUs (Intel Xeon).", "r²SCAN single point with electric field gradients (9 atoms, 1,152 k-points, 800 eV cutoff): 2.3 min on 4 vCPUs (AMD EPYC).", "r²SCAN single point (9 atoms, 686 k-points): 45 s on 4 vCPUs (AMD EPYC).", "Together these used 55 vCPU-minutes."]}}